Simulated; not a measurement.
{"formula": "LaNi3Pd2", "space_group": "P6/mmm", "property": "electric field gradients and quadrupole couplings", "method": {"name": "r²SCAN", "program": "our DFT code", "known_error": "In our tests on 74 crystals, none a known magnet or with a U, 83 quadrupole couplings lay typically 10% from the measured ones, but small ones can be far off, and in four salts with nearly degenerate d orbitals Fe's Mössbauer splittings were mostly 1.6 to 3 times too large."}, "notes": ["The gradients are for atoms at rest. Vzz is the tensor's principal value of largest size. A coupling is the size of eQVzz/h, for the isotope's tabulated quadrupole moment Q (Stone, IAEA, INDC(NDS)-0833, 2021).", "The gradient at Pd is what is left of large parts that cancel. In our repeats of gradients over 0.3 × 10²¹ V/m² that passed our other checks, our DFT code's and VASP's sizes differed by over a quarter at 3 of 36 sites of Pd and 12 of 55 of Pt.", "The gradient at Ni is less sure than the known error says. In our repeats of gradients over 0.3 × 10²¹ V/m² that passed our other checks, our DFT code's and VASP's sizes differed by over a quarter at 17 of 48 sites of Ni and 12 of 44 of Ir, against 4% of all others.", "The gradients are those of the magnetic state, whose order, uneven filling of the orbitals or slight distortion can give a site a gradient or an asymmetry that the structure's symmetry forbids. Where it makes a site's atoms differ, the largest is given. An NQR line leaves out the hyperfine field of that order, which would split it.", "The remaining notes are on the crystal's structure and ground state.", "r²SCAN can give a metal moments that are too large, or that the real one lacks, and can choose the wrong order."], "caution": "Some of these results are doubtful; see the notes after them.", "values": {"sites": {"La": {"Vzz_1e21_V_per_m2": 10.4, "asymmetry": 0.0, "Vzz_axis": "along c", "isotope": "139La", "quadrupole_coupling_size_MHz": 51.7, "highest_NQR_line_MHz": 11.1}, "Ni": {"Vzz_1e21_V_per_m2": 0.91, "asymmetry": 0.1, "isotope": "61Ni", "quadrupole_coupling_size_MHz": 3.58, "highest_NQR_line_MHz": 1.79}, "Pd": {"Vzz_1e21_V_per_m2": -9.1, "asymmetry": 0.0, "isotope": "105Pd", "quadrupole_coupling_size_MHz": 145, "highest_NQR_line_MHz": 43.6}}}, "structure": {"cell": {"a": 5.121, "c": 4.218}, "sites": [["La", "1a", 0, 0, 0], ["Ni", "3g", 0.5, 0, 0.5], ["Pd", "2c", "1/3", "2/3", 0]], "relaxed_in": "r²SCAN", "starting_structure": "a calculated one from the Open Quantum Materials Database"}, "ground_state": {"method": "r²SCAN", "program": "our DFT code", "energy_above_hull_meV_per_atom": 87, "magnetic_order": "ferromagnetic"}, "notes_on_the_results": {"notes": ["At Ni and Pd, a coarser mesh of k-points may change the gradient by up to a quarter, or by 0.04 × 10²¹ V/m² where it is small."]}, "run_times": {"this_property": ["Our DFT code, r²SCAN single point with electric field gradients (6 atoms, 4,864 k-points, spin-polarised): 49 s on 16 vCPUs (AMD EPYC).", "Our DFT code, r²SCAN single point with electric field gradients (6 atoms, 2,205 k-points, spin-polarised): 1.8 min on 4 vCPUs (Intel Xeon).", "Together these used 20 vCPU-minutes."]}}